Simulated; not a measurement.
{"material": "amorphous Sr₀.₈Ti₀.₂O₁.₂ on GaN", "family": "amorphous insulators on GaN and silicon carbide", "design": {"channel": "GaN", "host": "Sr", "guest": "Ti", "share": 0.2, "nitrogen": 0}, "what": "one periodic stack of amorphous Sr₀.₈Ti₀.₂O₁.₂ and GaN(0001), with two interfaces", "formula": "Ga120Sr40Ti10H18N120O69", "method": "Quenched from the melt with the learned potential PET-MAD, and partly relaxed in r²SCAN with the channel's inner planes held. The barriers use this stack's line-up, HSE06 edges for the channel, and dielectric-dependent PBE0 edges for the vibrating glass. The channel is two mirrored halves, whose backs are capped with hydrogen and face each other across a gap.", "check_against_measurements": {"summary": "Barriers for holes were compared with 18 photoemission values from three groups, mostly of simple oxides on GaN. A change of insulator within one group's values was 0.63 eV off, against 1.03 eV for predicting no change, but among the metal oxides alone it was hardly better than predicting no change. Barriers for electrons failed the same check (1.6 eV off, no better than no change), and oxynitrides, the interface's own dipole and the other properties are unchecked.", "properties": {"barrier for holes": {"bar": "missed, with an error in a change of 0.63 eV, where 0.5 was allowed and predicting no change gives 1.03", "least_change_taken_as_resolved": "0.65 eV"}}, "failed": {"barrier for electrons": "an error in a change of 1.63 eV, against a bar of 0.50 and 1.60 for predicting no change"}}, "known_limit": "Against 12 measured cases on GaN and SiC, ten of this method's conduction edges were within about 0.8 eV, as often high as low. MgO's was about 3 eV too low, and that of an oxide of Al and Ti 1.5 eV too high. So a change in the barrier for electrons between insulators was no better than predicting none.", "caveats": ["By our own rule, a cell is partly crystallised if its cations' strongest Bragg peak is over half a perfect crystal's. Glassy ones have 0.15 to 0.4 of it, and some lie between.", "The hybrid's gaps of these glasses can miss those of real films by about 2 eV either way. Silica's is 9.9 eV against a measured 8.9 (Afanas'ev and Stesmans, 2000), and MgO's barriers on GaN are 2.3 eV for holes and 0.1 for electrons, against a measured 1.2 and 2.8 (Supardan and colleagues, 2019)."], "quench_ps": 13.8, "partly_crystallised": false, "strongest_bragg_peak_of_the_cations": 0.218, "barriers_ev": {"electrons": 1.838, "holes": 0.04}, "r2scan_gap_at_one_k_point_ev": 1.617, "largest_force_left_ev_angstrom": 0.141, "structure_from_learned_potential": {"lattice_angstrom": [[9.567, 5.524, 0.0], [-9.567, 5.524, 0.0], [0.0, 0.0, 51.017]], "sites_fractional": [["Ga", 0.997, 0.4937, 0.5517], ["Ga", 0.1545, 0.8194, 0.5534], ["Ga", 0.9971, 0.0014, 0.5538], ["Ga", 0.1788, 0.3489, 0.5525], ["Ga", 0.3362, 0.6692, 0.5505], ["Ga", 0.3335, 0.1628, 0.5538], ["Ga", 0.5067, 0.4962, 0.5514], ["Ga", 0.6707, 0.8363, 0.5497], ["Ga", 0.4963, 0.9975, 0.5407], ["Ga", 0.6622, 0.3306, 0.5496], ["Ga", 0.836, 0.6726, 0.538], ["Ga", 0.8356, 0.1654, 0.5498], ["N", 0.1627, 0.6603, 0.5383], ["N", 0.3238, 0.9907, 0.5385], ["N", 0.1679, 0.1694, 0.5407], ["N", 0.346, 0.5076, 0.5374], ["N", 0.5043, 0.8344, 0.5359], ["N", 0.496, 0.3262, 0.5374], ["N", 0.6657, 0.6678, 0.5362], ["N", 0.8363, 0.0016, 0.5373], ["N", 0.6675, 0.1664, 0.5368], ["N", 0.8318, 0.4999, 0.5371], ["N", 0.0039, 0.8415, 0.5369], ["N", 0.0019, 0.3324, 0.5379], ["Ga", 0.1661, 0.6659, 0.5], ["Ga", 0.3289, 0.9994, 0.499], ["Ga", 0.1668, 0.1679, 0.5012], ["Ga", 0.3344, 0.5004, 0.4996], ["Ga", 0.5001, 0.8306, 0.4978], ["Ga", 0.4984, 0.3321, 0.4995], ["Ga", 0.6621, 0.6661, 0.4978], ["Ga", 0.8347, 0.0003, 0.4994], ["Ga", 0.6693, 0.1685, 0.498], ["Ga", 0.8339, 0.4966, 0.4981], ["Ga", 0.0052, 0.8394, 0.4982], ["Ga", 0.0016, 0.3336, 0.4997], ["N", 0.0, 0.5, 0.4865], ["N", 0.1667, 0.8333, 0.4865], ["N", 0.0, 0.0, 0.4865], ["N", 0.1667, 0.3333, 0.4865], ["N", 0.3333, 0.6667, 0.4865], ["N", 0.3333, 0.1667, 0.4865], ["N", 0.5, 0.5, 0.4865], ["N", 0.6667, 0.8333, 0.4865], ["N", 0.5, 0.0, 0.4865], ["N", 0.6667, 0.3333, 0.4865], ["N", 0.8333, 0.6667, 0.4865], ["N", 0.8333, 0.1667, 0.4865], ["Ga", 0.0, 0.5, 0.4481], ["Ga", 0.1667, 0.8333, 0.4481], ["Ga", 0.0, 0.0, 0.4481], ["Ga", 0.1667, 0.3333, 0.4481], ["Ga", 0.3333, 0.6667, 0.4481], ["Ga", 0.3333, 0.1667, 0.4481], ["Ga", 0.5, 0.5, 0.4481], ["Ga", 0.6667, 0.8333, 0.4481], ["Ga", 0.5, 0.0, 0.4481], ["Ga", 0.6667, 0.3333, 0.4481], ["Ga", 0.8333, 0.6667, 0.4481], ["Ga", 0.8333, 0.1667, 0.4481], ["N", 0.1667, 0.6667, 0.4356], ["N", 0.3333, 1.0, 0.4356], ["N", 0.1667, 0.1667, 0.4356], ["N", 0.3333, 0.5, 0.4356], ["N", 0.5, 0.8333, 0.4356], ["N", 0.5, 0.3333, 0.4356], ["N", 0.6667, 0.6667, 0.4356], ["N", 0.8333, 1.0, 0.4356], ["N", 0.6667, 0.1667, 0.4356], ["N", 0.8333, 0.5, 0.4356], ["N", 0.0, 0.8333, 0.4356], ["N", 1.0, 0.3333, 0.4356], ["Ga", 0.1667, 0.6667, 0.3972], ["Ga", 0.3333, 1.0, 0.3972], ["Ga", 0.1667, 0.1667, 0.3972], ["Ga", 0.3333, 0.5, 0.3972], ["Ga", 0.5, 0.8333, 0.3972], ["Ga", 0.5, 0.3333, 0.3972], ["Ga", 0.6667, 0.6667, 0.3972], ["Ga", 0.8333, 1.0, 0.3972], ["Ga", 0.6667, 0.1667, 0.3972], ["Ga", 0.8333, 0.5, 0.3972], ["Ga", 0.0, 0.8333, 0.3972], ["Ga", 1.0, 0.3333, 0.3972], ["N", 0.0, 0.5, 0.3847], ["N", 0.1667, 0.8333, 0.3847], ["N", 0.0, 0.0, 0.3847], ["N", 0.1667, 0.3333, 0.3847], ["N", 0.3333, 0.6667, 0.3847], ["N", 0.3333, 0.1667, 0.3847], ["N", 0.5, 0.5, 0.3847], ["N", 0.6667, 0.8333, 0.3847], ["N", 0.5, 0.0, 0.3847], ["N", 0.6667, 0.3333, 0.3847], ["N", 0.8333, 0.6667, 0.3847], ["N", 0.8333, 0.1667, 0.3847], ["Ga", 0.0, 0.5, 0.3463], ["Ga", 0.1667, 0.8333, 0.3463], ["Ga", 0.0, 0.0, 0.3463], ["Ga", 0.1667, 0.3333, 0.3463], ["Ga", 0.3333, 0.6667, 0.3463], ["Ga", 0.3333, 0.1667, 0.3463], ["Ga", 0.5, 0.5, 0.3463], ["Ga", 0.6667, 0.8333, 0.3463], ["Ga", 0.5, 0.0, 0.3463], ["Ga", 0.6667, 0.3333, 0.3463], ["Ga", 0.8333, 0.6667, 0.3463], ["Ga", 0.8333, 0.1667, 0.3463], ["N", 0.1667, 0.6667, 0.3338], ["N", 0.3333, 1.0, 0.3338], ["N", 0.1667, 0.1667, 0.3338], ["N", 0.3333, 0.5, 0.3338], ["N", 0.5, 0.8333, 0.3338], ["N", 0.5, 0.3333, 0.3338], ["N", 0.6667, 0.6667, 0.3338], ["N", 0.8333, 1.0, 0.3338], ["N", 0.6667, 0.1667, 0.3338], ["N", 0.8333, 0.5, 0.3338], ["N", 0.0, 0.8333, 0.3338], ["N", 1.0, 0.3333, 0.3338], ["H", 0.3333, 1.0, 0.3138], ["H", 0.1667, 0.1667, 0.3138], ["H", 0.3333, 0.5, 0.3138], ["H", 0.5, 0.8333, 0.3138], ["H", 0.6667, 0.6667, 0.3138], ["H", 0.6667, 0.1667, 0.3138], ["H", 0.8333, 0.5, 0.3138], ["H", 0.0, 0.8333, 0.3138], ["H", 1.0, 0.3333, 0.3138], ["Ga", 0.979, 0.4843, 0.0019], ["Ga", 0.1592, 0.8221, 0.9971], ["Ga", 0.0049, 0.0072, 0.9966], ["Ga", 0.165, 0.3392, 0.9975], ["Ga", 0.3296, 0.6643, 0.9999], ["Ga", 0.3429, 0.1638, 0.9966], ["Ga", 0.4968, 0.4944, 0.9986], ["Ga", 0.6633, 0.8331, 0.9986], ["Ga", 0.5061, 0.0008, 0.9978], ["Ga", 0.6882, 0.3419, 0.0021], ["Ga", 0.8341, 0.6742, 0.009], ["Ga", 0.8307, 0.1669, 0.0055], ["N", 0.1565, 0.6539, 0.0115], ["N", 0.3311, 0.9912, 0.0105], ["N", 0.1742, 0.1721, 0.0101], ["N", 0.3339, 0.4992, 0.0123], ["N", 0.4983, 0.8314, 0.0123], ["N", 0.5106, 0.3343, 0.0107], ["N", 0.6622, 0.6662, 0.0123], ["N", 0.8321, 0.9983, 0.0112], ["N", 0.666, 0.1675, 0.0143], ["N", 0.8346, 0.5109, 0.0168], ["N", 0.003, 0.8407, 0.0123], ["N", 0.9981, 0.3299, 0.0141], ["Ga", 0.166, 0.6658, 0.0503], ["Ga", 0.3333, 0.9991, 0.0494], ["Ga", 0.1687, 0.1682, 0.0491], ["Ga", 0.3329, 0.4997, 0.0504], ["Ga", 0.4995, 0.8335, 0.0504], ["Ga", 0.5004, 0.333, 0.05], ["Ga", 0.663, 0.6661, 0.0516], ["Ga", 0.8336, 0.9983, 0.0507], ["Ga", 0.6649, 0.1657, 0.0521], ["Ga", 0.8335, 0.4998, 0.0539], ["Ga", 0.0042, 0.8375, 0.0513], ["Ga", 0.0017, 0.3337, 0.052], ["N", 0.0, 0.5, 0.0635], ["N", 0.1667, 0.8333, 0.0635], ["N", 0.0, 0.0, 0.0635], ["N", 0.1667, 0.3333, 0.0635], ["N", 0.3333, 0.6667, 0.0635], ["N", 0.3333, 0.1667, 0.0635], ["N", 0.5, 0.5, 0.0635], ["N", 0.6667, 0.8333, 0.0635], ["N", 0.5, 0.0, 0.0635], ["N", 0.6667, 0.3333, 0.0635], ["N", 0.8333, 0.6667, 0.0635], ["N", 0.8333, 0.1667, 0.0635], ["Ga", 0.0, 0.5, 0.1018], ["Ga", 0.1667, 0.8333, 0.1018], ["Ga", 0.0, 0.0, 0.1018], ["Ga", 0.1667, 0.3333, 0.1018], ["Ga", 0.3333, 0.6667, 0.1018], ["Ga", 0.3333, 0.1667, 0.1018], ["Ga", 0.5, 0.5, 0.1018], ["Ga", 0.6667, 0.8333, 0.1018], ["Ga", 0.5, 0.0, 0.1018], ["Ga", 0.6667, 0.3333, 0.1018], ["Ga", 0.8333, 0.6667, 0.1018], ["Ga", 0.8333, 0.1667, 0.1018], ["N", 0.1667, 0.6667, 0.1144], ["N", 0.3333, 1.0, 0.1144], ["N", 0.1667, 0.1667, 0.1144], ["N", 0.3333, 0.5, 0.1144], ["N", 0.5, 0.8333, 0.1144], ["N", 0.5, 0.3333, 0.1144], ["N", 0.6667, 0.6667, 0.1144], ["N", 0.8333, 1.0, 0.1144], ["N", 0.6667, 0.1667, 0.1144], ["N", 0.8333, 0.5, 0.1144], ["N", 0.0, 0.8333, 0.1144], ["N", 1.0, 0.3333, 0.1144], ["Ga", 0.1667, 0.6667, 0.1527], ["Ga", 0.3333, 1.0, 0.1527], ["Ga", 0.1667, 0.1667, 0.1527], ["Ga", 0.3333, 0.5, 0.1527], ["Ga", 0.5, 0.8333, 0.1527], ["Ga", 0.5, 0.3333, 0.1527], ["Ga", 0.6667, 0.6667, 0.1527], ["Ga", 0.8333, 1.0, 0.1527], ["Ga", 0.6667, 0.1667, 0.1527], ["Ga", 0.8333, 0.5, 0.1527], ["Ga", 0.0, 0.8333, 0.1527], ["Ga", 1.0, 0.3333, 0.1527], ["N", 0.0, 0.5, 0.1653], ["N", 0.1667, 0.8333, 0.1653], ["N", 0.0, 0.0, 0.1653], ["N", 0.1667, 0.3333, 0.1653], ["N", 0.3333, 0.6667, 0.1653], ["N", 0.3333, 0.1667, 0.1653], ["N", 0.5, 0.5, 0.1653], ["N", 0.6667, 0.8333, 0.1653], ["N", 0.5, 0.0, 0.1653], ["N", 0.6667, 0.3333, 0.1653], ["N", 0.8333, 0.6667, 0.1653], ["N", 0.8333, 0.1667, 0.1653], ["Ga", 0.0, 0.5, 0.2036], ["Ga", 0.1667, 0.8333, 0.2036], ["Ga", 0.0, 0.0, 0.2036], ["Ga", 0.1667, 0.3333, 0.2036], ["Ga", 0.3333, 0.6667, 0.2036], ["Ga", 0.3333, 0.1667, 0.2036], ["Ga", 0.5, 0.5, 0.2036], ["Ga", 0.6667, 0.8333, 0.2036], ["Ga", 0.5, 0.0, 0.2036], ["Ga", 0.6667, 0.3333, 0.2036], ["Ga", 0.8333, 0.6667, 0.2036], ["Ga", 0.8333, 0.1667, 0.2036], ["N", 0.1667, 0.6667, 0.2162], ["N", 0.3333, 1.0, 0.2162], ["N", 0.1667, 0.1667, 0.2162], ["N", 0.3333, 0.5, 0.2162], ["N", 0.5, 0.8333, 0.2162], ["N", 0.5, 0.3333, 0.2162], ["N", 0.6667, 0.6667, 0.2162], ["N", 0.8333, 1.0, 0.2162], ["N", 0.6667, 0.1667, 0.2162], ["N", 0.8333, 0.5, 0.2162], ["N", 0.0, 0.8333, 0.2162], ["N", 1.0, 0.3333, 0.2162], ["H", 0.3333, 1.0, 0.2362], ["H", 0.1667, 0.1667, 0.2362], ["H", 0.3333, 0.5, 0.2362], ["H", 0.5, 0.8333, 0.2362], ["H", 0.6667, 0.6667, 0.2362], ["H", 0.6667, 0.1667, 0.2362], ["H", 0.8333, 0.5, 0.2362], ["H", 0.0, 0.8333, 0.2362], ["H", 1.0, 0.3333, 0.2362], ["O", 0.2107, 0.4144, 0.586], ["Sr", 0.9441, 0.7411, 0.6582], ["O", 0.2338, 0.0387, 0.9064], ["O", 0.6241, 0.6946, 0.8577], ["O", 0.2231, 0.4843, 0.8468], ["O", 0.8027, 0.8061, 0.7827], ["Ti", 0.829, 0.3051, 0.8045], ["O", 0.9726, 0.9901, 0.59], ["O", 0.8148, 0.3169, 0.6862], ["O", 0.857, 0.2605, 0.8373], ["O", 0.6748, 0.8385, 0.5851], ["O", 0.6501, 0.8016, 0.9624], ["O", 0.2189, 0.4783, 0.7522], ["Sr", 0.6851, 0.9768, 0.9259], ["Ti", 0.8704, 0.5397, 0.8974], ["Sr", 0.4195, 0.2577, 0.8213], ["O", 0.3667, 0.0246, 0.8077], ["O", 0.3496, 0.1411, 0.5887], ["Sr", 0.3642, 0.372, 0.7372], ["O", 0.9523, 0.4658, 0.587], ["O", 0.5639, 0.03, 0.9642], ["Sr", 0.9226, 0.7867, 0.9392], ["O", 0.8592, 0.8576, 0.8982], ["O", 0.7804, 0.7379, 0.6261], ["Sr", 0.8196, 0.5959, 0.5949], ["Sr", 0.0705, 0.2227, 0.8432], ["Sr", 0.075, 0.2238, 0.6132], ["Ti", 0.3252, 0.1863, 0.8834], ["Ti", 0.3423, 0.4023, 0.6652], ["O", 0.0375, 0.6787, 0.9093], ["O", 0.6606, 0.1835, 0.6284], ["Sr", 0.7377, 0.6319, 0.8236], ["Sr", 0.6157, 0.7183, 0.672], ["O", 0.8628, 0.5901, 0.8632], ["Sr", 0.309, 0.5055, 0.802], ["O", 0.9468, 0.33, 0.6334], ["O", 0.5298, 0.275, 0.7401], ["Sr", 0.4268, 0.715, 0.7314], ["O", 0.8629, 0.3744, 0.902], ["Sr", 0.74, 0.0779, 0.6631], ["O", 0.01, 0.4316, 0.7962], ["Sr", 0.0902, 0.5397, 0.9429], ["O", 0.4889, 0.6834, 0.9147], ["Sr", 0.6733, 0.1886, 0.8723], ["O", 0.6391, 0.8795, 0.6333], ["O", 0.5604, 0.4997, 0.5855], ["Sr", 0.0745, 0.8666, 0.873], ["Sr", 0.6537, 0.9112, 0.7966], ["O", 0.1551, 0.9065, 0.7578], ["Sr", 0.0588, 0.9466, 0.7967], ["O", 0.3984, 0.7685, 0.813], ["Sr", 0.5535, 0.5149, 0.8919], ["Ti", 0.7984, 0.8998, 0.6157], ["O", 0.313, 0.3242, 0.8994], ["Sr", 0.0704, 0.092, 0.6844], ["O", 0.3585, 0.5641, 0.652], ["O", 0.9977, 0.0035, 0.9614], ["O", 0.7235, 0.3895, 0.8061], ["O", 0.5558, 0.918, 0.7558], ["Sr", 0.4012, 0.0329, 0.7602], ["Ti", 0.8026, 0.2908, 0.6051], ["O", 0.1371, 0.3653, 0.9635], ["O", 0.9029, 0.9185, 0.8423], ["Sr", 0.1652, 0.6215, 0.6125], ["Sr", 0.6367, 0.2813, 0.9403], ["O", 0.578, 0.8972, 0.6945], ["Sr", 0.0288, 0.2449, 0.7662], ["O", 0.3073, 0.8624, 0.6301], ["O", 0.1484, 0.927, 0.6776], ["O", 0.82, 0.1605, 0.5864], ["O", 0.3401, 0.6763, 0.963], ["Ti", 0.7731, 0.8662, 0.8686], ["Sr", 0.5153, 0.3098, 0.6208], ["O", 0.5673, 0.588, 0.7296], ["O", 0.5128, 0.4834, 0.7998], ["Sr", 0.0398, 0.5368, 0.8425], ["O", 0.7367, 0.532, 0.9197], ["Sr", 0.4066, 0.706, 0.8659], ["O", 0.1193, 0.7734, 0.9628], ["O", 0.2221, 0.712, 0.7178], ["O", 0.2644, 0.2525, 0.6428], ["O", 0.5055, 0.2825, 0.8694], ["Sr", 0.474, 0.625, 0.608], ["Sr", 0.1819, 0.9749, 0.6169], ["Sr", 0.7092, 0.1189, 0.7305], ["O", 0.9164, 0.1011, 0.7239], ["O", 0.5612, 0.089, 0.9123], ["Sr", 0.2002, 0.2079, 0.9408], ["O", 0.919, 0.0225, 0.6429], ["Sr", 0.096, 0.6356, 0.7677], ["O", 0.0845, 0.7731, 0.5867], ["Sr", 0.3436, 0.9549, 0.9376], ["Ti", 0.4839, 0.6564, 0.9493], ["O", 0.1091, 0.7481, 0.8118], ["Sr", 0.6774, 0.4869, 0.7666], ["Sr", 0.7703, 0.8343, 0.7357], ["O", 0.2364, 0.3443, 0.6955], ["O", 0.6781, 0.3244, 0.5852], ["O", 0.8257, 0.7403, 0.6954], ["Sr", 0.0774, 0.4684, 0.7105], ["O", 0.5242, 0.4483, 0.6681], ["O", 0.8019, 0.481, 0.6363], ["Sr", 0.314, 0.8308, 0.6752], ["O", 0.2179, 0.1227, 0.8544], ["O", 0.0489, 0.5829, 0.6669], ["Sr", 0.0522, 0.7865, 0.7189], ["O", 0.7844, 0.1628, 0.7809], ["Ti", 0.8963, 0.4229, 0.657], ["Sr", 0.512, 0.9558, 0.6049], ["O", 0.272, 0.8239, 0.8571], ["O", 0.3746, 0.1675, 0.9615], ["O", 0.4834, 0.5018, 0.9622], ["O", 0.8354, 0.3844, 0.9745], ["O", 0.3629, 0.728, 0.5841], ["O", 0.1635, 0.2169, 0.7994], ["Sr", 0.6892, 0.4664, 0.7051], ["O", 0.8981, 0.5414, 0.7375], ["Ti", 0.2937, 0.8495, 0.822], ["O", 0.6959, 0.9732, 0.8749]]}, "structure_after_r2scan": {"lattice_angstrom": [[9.567, 5.524, 0.0], [-9.567, 5.524, 0.0], [0.0, 0.0, 51.017]], "sites_fractional": [["Ga", 0.9972, 0.4927, 0.5519], ["Ga", 0.1538, 0.8183, 0.5538], ["Ga", 0.9969, 0.0006, 0.5541], ["Ga", 0.177, 0.3467, 0.5525], ["Ga", 0.3354, 0.6671, 0.5509], ["Ga", 0.3341, 0.1592, 0.5535], ["Ga", 0.5054, 0.4946, 0.5514], ["Ga", 0.6702, 0.8369, 0.5498], ["Ga", 0.4954, 0.9967, 0.5412], ["Ga", 0.6623, 0.3298, 0.5495], ["Ga", 0.8354, 0.6721, 0.5385], ["Ga", 0.8354, 0.1642, 0.5497], ["N", 0.1625, 0.6595, 0.5383], ["N", 0.3227, 0.9881, 0.5378], ["N", 0.1686, 0.1683, 0.5407], ["N", 0.3449, 0.5059, 0.5374], ["N", 0.5033, 0.8334, 0.5359], ["N", 0.4961, 0.3251, 0.5373], ["N", 0.6653, 0.6678, 0.5363], ["N", 0.8365, 0.0009, 0.5372], ["N", 0.6671, 0.1652, 0.5368], ["N", 0.8319, 0.4996, 0.5371], ["N", 0.0032, 0.8404, 0.537], ["N", 0.0007, 0.3313, 0.5377], ["Ga", 0.1661, 0.6658, 0.5003], ["Ga", 0.3288, 0.999, 0.4991], ["Ga", 0.1669, 0.1678, 0.5014], ["Ga", 0.3344, 0.5003, 0.4998], ["Ga", 0.5, 0.8307, 0.4981], ["Ga", 0.4983, 0.332, 0.4996], ["Ga", 0.6622, 0.6662, 0.4981], ["Ga", 0.8349, 0.0004, 0.4995], ["Ga", 0.6691, 0.1682, 0.4982], ["Ga", 0.834, 0.4968, 0.4983], ["Ga", 0.0052, 0.8395, 0.4986], ["Ga", 0.0015, 0.3335, 0.4998], ["N", 0.0, 0.5, 0.4865], ["N", 0.1667, 0.8333, 0.4865], ["N", 0.0, 0.0, 0.4865], ["N", 0.1667, 0.3333, 0.4865], ["N", 0.3333, 0.6667, 0.4865], ["N", 0.3333, 0.1667, 0.4865], ["N", 0.5, 0.5, 0.4865], ["N", 0.6667, 0.8333, 0.4865], ["N", 0.5, 0.0, 0.4865], ["N", 0.6667, 0.3333, 0.4865], ["N", 0.8333, 0.6667, 0.4865], ["N", 0.8333, 0.1667, 0.4865], ["Ga", 0.0, 0.5, 0.4481], ["Ga", 0.1667, 0.8333, 0.4481], ["Ga", 0.0, 0.0, 0.4481], ["Ga", 0.1667, 0.3333, 0.4481], ["Ga", 0.3333, 0.6667, 0.4481], ["Ga", 0.3333, 0.1667, 0.4481], ["Ga", 0.5, 0.5, 0.4481], ["Ga", 0.6667, 0.8333, 0.4481], ["Ga", 0.5, 0.0, 0.4481], ["Ga", 0.6667, 0.3333, 0.4481], ["Ga", 0.8333, 0.6667, 0.4481], ["Ga", 0.8333, 0.1667, 0.4481], ["N", 0.1667, 0.6667, 0.4356], ["N", 0.3333, 1.0, 0.4356], ["N", 0.1667, 0.1667, 0.4356], ["N", 0.3333, 0.5, 0.4356], ["N", 0.5, 0.8333, 0.4356], ["N", 0.5, 0.3333, 0.4356], ["N", 0.6667, 0.6667, 0.4356], ["N", 0.8333, 1.0, 0.4356], ["N", 0.6667, 0.1667, 0.4356], ["N", 0.8333, 0.5, 0.4356], ["N", 0.0, 0.8333, 0.4356], ["N", 1.0, 0.3333, 0.4356], ["Ga", 0.1667, 0.6667, 0.3972], ["Ga", 0.3333, 1.0, 0.3972], ["Ga", 0.1667, 0.1667, 0.3972], ["Ga", 0.3333, 0.5, 0.3972], ["Ga", 0.5, 0.8333, 0.3972], ["Ga", 0.5, 0.3333, 0.3972], ["Ga", 0.6667, 0.6667, 0.3972], ["Ga", 0.8333, 1.0, 0.3972], ["Ga", 0.6667, 0.1667, 0.3972], ["Ga", 0.8333, 0.5, 0.3972], ["Ga", 0.0, 0.8333, 0.3972], ["Ga", 1.0, 0.3333, 0.3972], ["N", 0.0, 0.5, 0.3847], ["N", 0.1667, 0.8333, 0.3847], ["N", 0.0, 0.0, 0.3847], ["N", 0.1667, 0.3333, 0.3847], ["N", 0.3333, 0.6667, 0.3847], ["N", 0.3333, 0.1667, 0.3847], ["N", 0.5, 0.5, 0.3847], ["N", 0.6667, 0.8333, 0.3847], ["N", 0.5, 0.0, 0.3847], ["N", 0.6667, 0.3333, 0.3847], ["N", 0.8333, 0.6667, 0.3847], ["N", 0.8333, 0.1667, 0.3847], ["Ga", 0.0, 0.5, 0.3463], ["Ga", 0.1667, 0.8333, 0.3463], ["Ga", 0.0, 0.0, 0.3463], ["Ga", 0.1667, 0.3333, 0.3463], ["Ga", 0.3333, 0.6667, 0.3463], ["Ga", 0.3333, 0.1667, 0.3463], ["Ga", 0.5, 0.5, 0.3463], ["Ga", 0.6667, 0.8333, 0.3463], ["Ga", 0.5, 0.0, 0.3463], ["Ga", 0.6667, 0.3333, 0.3463], ["Ga", 0.8333, 0.6667, 0.3463], ["Ga", 0.8333, 0.1667, 0.3463], ["N", 0.1667, 0.6667, 0.3338], ["N", 0.3333, 1.0, 0.3338], ["N", 0.1667, 0.1667, 0.3338], ["N", 0.3333, 0.5, 0.3338], ["N", 0.5, 0.8333, 0.3338], ["N", 0.5, 0.3333, 0.3338], ["N", 0.6667, 0.6667, 0.3338], ["N", 0.8333, 1.0, 0.3338], ["N", 0.6667, 0.1667, 0.3338], ["N", 0.8333, 0.5, 0.3338], ["N", 0.0, 0.8333, 0.3338], ["N", 1.0, 0.3333, 0.3338], ["H", 0.3333, 1.0, 0.3138], ["H", 0.1667, 0.1667, 0.3138], ["H", 0.3333, 0.5, 0.3138], ["H", 0.5, 0.8333, 0.3138], ["H", 0.6667, 0.6667, 0.3138], ["H", 0.6667, 0.1667, 0.3138], ["H", 0.8333, 0.5, 0.3138], ["H", 0.0, 0.8333, 0.3138], ["H", 1.0, 0.3333, 0.3138], ["Ga", 0.9821, 0.4841, 0.0024], ["Ga", 0.1597, 0.8227, 0.9974], ["Ga", 0.0037, 0.0093, 0.9966], ["Ga", 0.165, 0.3397, 0.9982], ["Ga", 0.3308, 0.6653, 0.9999], ["Ga", 0.3441, 0.1636, 0.9972], ["Ga", 0.4971, 0.496, 0.9988], ["Ga", 0.6651, 0.837, 0.9984], ["Ga", 0.5074, 0.0016, 0.9982], ["Ga", 0.6838, 0.3384, 0.0027], ["Ga", 0.8341, 0.6751, 0.0086], ["Ga", 0.8291, 0.1769, 0.0016], ["N", 0.1579, 0.6549, 0.0118], ["N", 0.3315, 0.9906, 0.0109], ["N", 0.1753, 0.1726, 0.0102], ["N", 0.3346, 0.5006, 0.0126], ["N", 0.4989, 0.8316, 0.0124], ["N", 0.5097, 0.3358, 0.0113], ["N", 0.6631, 0.6684, 0.0123], ["N", 0.8323, 0.0057, 0.0104], ["N", 0.6637, 0.1666, 0.015], ["N", 0.8347, 0.5109, 0.0158], ["N", 0.0029, 0.8416, 0.0123], ["N", 0.9991, 0.3298, 0.0146], ["Ga", 0.1662, 0.6656, 0.0503], ["Ga", 0.3336, 0.9989, 0.0494], ["Ga", 0.1687, 0.1683, 0.049], ["Ga", 0.3326, 0.4998, 0.0504], ["Ga", 0.4997, 0.8336, 0.0503], ["Ga", 0.5003, 0.3332, 0.0501], ["Ga", 0.663, 0.6666, 0.0513], ["Ga", 0.8335, 0.0006, 0.0497], ["Ga", 0.6657, 0.1653, 0.0521], ["Ga", 0.8336, 0.4999, 0.0533], ["Ga", 0.0041, 0.8378, 0.0511], ["Ga", 0.0008, 0.3323, 0.0519], ["N", 0.0, 0.5, 0.0635], ["N", 0.1667, 0.8333, 0.0635], ["N", 0.0, 0.0, 0.0635], ["N", 0.1667, 0.3333, 0.0635], ["N", 0.3333, 0.6667, 0.0635], ["N", 0.3333, 0.1667, 0.0635], ["N", 0.5, 0.5, 0.0635], ["N", 0.6667, 0.8333, 0.0635], ["N", 0.5, 0.0, 0.0635], ["N", 0.6667, 0.3333, 0.0635], ["N", 0.8333, 0.6667, 0.0635], ["N", 0.8333, 0.1667, 0.0635], ["Ga", 0.0, 0.5, 0.1018], ["Ga", 0.1667, 0.8333, 0.1018], ["Ga", 0.0, 0.0, 0.1018], ["Ga", 0.1667, 0.3333, 0.1018], ["Ga", 0.3333, 0.6667, 0.1018], ["Ga", 0.3333, 0.1667, 0.1018], ["Ga", 0.5, 0.5, 0.1018], ["Ga", 0.6667, 0.8333, 0.1018], ["Ga", 0.5, 0.0, 0.1018], ["Ga", 0.6667, 0.3333, 0.1018], ["Ga", 0.8333, 0.6667, 0.1018], ["Ga", 0.8333, 0.1667, 0.1018], ["N", 0.1667, 0.6667, 0.1144], ["N", 0.3333, 1.0, 0.1144], ["N", 0.1667, 0.1667, 0.1144], ["N", 0.3333, 0.5, 0.1144], ["N", 0.5, 0.8333, 0.1144], ["N", 0.5, 0.3333, 0.1144], ["N", 0.6667, 0.6667, 0.1144], ["N", 0.8333, 1.0, 0.1144], ["N", 0.6667, 0.1667, 0.1144], ["N", 0.8333, 0.5, 0.1144], ["N", 0.0, 0.8333, 0.1144], ["N", 1.0, 0.3333, 0.1144], ["Ga", 0.1667, 0.6667, 0.1527], ["Ga", 0.3333, 1.0, 0.1527], ["Ga", 0.1667, 0.1667, 0.1527], ["Ga", 0.3333, 0.5, 0.1527], ["Ga", 0.5, 0.8333, 0.1527], ["Ga", 0.5, 0.3333, 0.1527], ["Ga", 0.6667, 0.6667, 0.1527], ["Ga", 0.8333, 1.0, 0.1527], ["Ga", 0.6667, 0.1667, 0.1527], ["Ga", 0.8333, 0.5, 0.1527], ["Ga", 0.0, 0.8333, 0.1527], ["Ga", 1.0, 0.3333, 0.1527], ["N", 0.0, 0.5, 0.1653], ["N", 0.1667, 0.8333, 0.1653], ["N", 0.0, 0.0, 0.1653], ["N", 0.1667, 0.3333, 0.1653], ["N", 0.3333, 0.6667, 0.1653], ["N", 0.3333, 0.1667, 0.1653], ["N", 0.5, 0.5, 0.1653], ["N", 0.6667, 0.8333, 0.1653], ["N", 0.5, 0.0, 0.1653], ["N", 0.6667, 0.3333, 0.1653], ["N", 0.8333, 0.6667, 0.1653], ["N", 0.8333, 0.1667, 0.1653], ["Ga", 0.0, 0.5, 0.2036], ["Ga", 0.1667, 0.8333, 0.2036], ["Ga", 0.0, 0.0, 0.2036], ["Ga", 0.1667, 0.3333, 0.2036], ["Ga", 0.3333, 0.6667, 0.2036], ["Ga", 0.3333, 0.1667, 0.2036], ["Ga", 0.5, 0.5, 0.2036], ["Ga", 0.6667, 0.8333, 0.2036], ["Ga", 0.5, 0.0, 0.2036], ["Ga", 0.6667, 0.3333, 0.2036], ["Ga", 0.8333, 0.6667, 0.2036], ["Ga", 0.8333, 0.1667, 0.2036], ["N", 0.1667, 0.6667, 0.2162], ["N", 0.3333, 1.0, 0.2162], ["N", 0.1667, 0.1667, 0.2162], ["N", 0.3333, 0.5, 0.2162], ["N", 0.5, 0.8333, 0.2162], ["N", 0.5, 0.3333, 0.2162], ["N", 0.6667, 0.6667, 0.2162], ["N", 0.8333, 1.0, 0.2162], ["N", 0.6667, 0.1667, 0.2162], ["N", 0.8333, 0.5, 0.2162], ["N", 0.0, 0.8333, 0.2162], ["N", 1.0, 0.3333, 0.2162], ["H", 0.3333, 1.0, 0.2362], ["H", 0.1667, 0.1667, 0.2362], ["H", 0.3333, 0.5, 0.2362], ["H", 0.5, 0.8333, 0.2362], ["H", 0.6667, 0.6667, 0.2362], ["H", 0.6667, 0.1667, 0.2362], ["H", 0.8333, 0.5, 0.2362], ["H", 0.0, 0.8333, 0.2362], ["H", 1.0, 0.3333, 0.2362], ["O", 0.2029, 0.4101, 0.5857], ["Sr", 0.935, 0.7362, 0.6559], ["O", 0.2399, 0.0444, 0.9086], ["O", 0.618, 0.7054, 0.859], ["O", 0.1927, 0.4677, 0.8453], ["O", 0.7751, 0.8025, 0.7864], ["Ti", 0.8397, 0.3126, 0.7994], ["O", 0.9742, 0.9911, 0.59], ["O", 0.8147, 0.3195, 0.6868], ["O", 0.8422, 0.268, 0.8334], ["O", 0.6711, 0.8447, 0.585], ["O", 0.6522, 0.8016, 0.9625], ["O", 0.2149, 0.4378, 0.7464], ["Sr", 0.6947, 0.969, 0.9236], ["Ti", 0.8715, 0.533, 0.8992], ["Sr", 0.3718, 0.235, 0.8235], ["O", 0.3531, 0.0168, 0.8079], ["O", 0.3596, 0.1279, 0.5874], ["Sr", 0.3656, 0.37, 0.7246], ["O", 0.9532, 0.4659, 0.587], ["O", 0.5743, 0.034, 0.9652], ["Sr", 0.9284, 0.7867, 0.9395], ["O", 0.8484, 0.8431, 0.8995], ["O", 0.7737, 0.7351, 0.6242], ["Sr", 0.82, 0.5932, 0.595], ["Sr", 0.038, 0.21, 0.8449], ["Sr", 0.0703, 0.2211, 0.6134], ["Ti", 0.325, 0.1948, 0.8859], ["Ti", 0.3229, 0.3884, 0.6616], ["O", 0.0405, 0.6775, 0.9094], ["O", 0.6615, 0.1821, 0.6279], ["Sr", 0.7209, 0.6278, 0.8243], ["Sr", 0.5988, 0.7104, 0.678], ["O", 0.8374, 0.5617, 0.8655], ["Sr", 0.2821, 0.481, 0.8003], ["O", 0.9459, 0.3347, 0.6328], ["O", 0.5191, 0.2773, 0.7382], ["Sr", 0.4103, 0.7129, 0.7348], ["O", 0.8641, 0.3684, 0.9055], ["Sr", 0.7244, 0.0696, 0.6636], ["O", 0.024, 0.4148, 0.7916], ["Sr", 0.0956, 0.5372, 0.9421], ["O", 0.4931, 0.6866, 0.9153], ["Sr", 0.6794, 0.1953, 0.8722], ["O", 0.6325, 0.8731, 0.634], ["O", 0.5597, 0.4985, 0.5852], ["Sr", 0.0814, 0.8721, 0.8751], ["Sr", 0.6318, 0.9168, 0.7955], ["O", 0.1146, 0.9295, 0.7532], ["Sr", 0.0335, 0.9319, 0.7982], ["O", 0.3911, 0.7573, 0.8142], ["Sr", 0.5707, 0.5249, 0.8931], ["Ti", 0.7927, 0.8997, 0.616], ["O", 0.3298, 0.3395, 0.9028], ["Sr", 0.0278, 0.0543, 0.686], ["O", 0.3438, 0.5542, 0.65], ["O", 0.0005, 0.0039, 0.9615], ["O", 0.794, 0.4511, 0.7975], ["O", 0.5093, 0.9229, 0.7577], ["Sr", 0.3685, 0.0389, 0.7594], ["Ti", 0.8036, 0.2885, 0.6047], ["O", 0.1347, 0.3633, 0.9643], ["O", 0.9095, 0.8904, 0.8438], ["Sr", 0.1663, 0.6135, 0.6132], ["Sr", 0.6465, 0.27, 0.9399], ["O", 0.5493, 0.8944, 0.6946], ["Sr", 0.0251, 0.2143, 0.7636], ["O", 0.3089, 0.8574, 0.6302], ["O", 0.144, 0.9217, 0.6737], ["O", 0.8226, 0.1595, 0.5862], ["O", 0.3417, 0.6776, 0.9632], ["Ti", 0.7815, 0.8672, 0.8686], ["Sr", 0.5143, 0.3054, 0.6186], ["O", 0.5614, 0.6042, 0.7271], ["O", 0.4944, 0.4639, 0.8045], ["Sr", 0.02, 0.537, 0.8393], ["O", 0.7443, 0.5286, 0.9227], ["Sr", 0.3795, 0.6761, 0.8627], ["O", 0.12, 0.7701, 0.9634], ["O", 0.1951, 0.6852, 0.7194], ["O", 0.282, 0.257, 0.6362], ["O", 0.498, 0.275, 0.8701], ["Sr", 0.4838, 0.6302, 0.6092], ["Sr", 0.1881, 0.9766, 0.6185], ["Sr", 0.6843, 0.0933, 0.7302], ["O", 0.8906, 0.0732, 0.7234], ["O", 0.5657, 0.0763, 0.9113], ["Sr", 0.2091, 0.2122, 0.9424], ["O", 0.9101, 0.0231, 0.6425], ["Sr", 0.0336, 0.6098, 0.7667], ["O", 0.085, 0.7729, 0.587], ["Sr", 0.35, 0.9531, 0.9377], ["Ti", 0.4858, 0.6571, 0.9495], ["O", 0.1053, 0.7403, 0.8071], ["Sr", 0.6394, 0.4823, 0.7672], ["Sr", 0.7964, 0.8105, 0.7387], ["O", 0.1929, 0.3152, 0.688], ["O", 0.6817, 0.3265, 0.5848], ["O", 0.8329, 0.766, 0.692], ["Sr", 0.0836, 0.4449, 0.707], ["O", 0.4913, 0.4361, 0.6757], ["O", 0.7891, 0.4791, 0.6377], ["Sr", 0.3052, 0.819, 0.6749], ["O", 0.2011, 0.1301, 0.8592], ["O", 0.0424, 0.5818, 0.666], ["Sr", 0.053, 0.7873, 0.7156], ["O", 0.7798, 0.1631, 0.7769], ["Ti", 0.8898, 0.4214, 0.6567], ["Sr", 0.508, 0.9522, 0.6048], ["O", 0.2452, 0.8017, 0.8548], ["O", 0.3809, 0.1651, 0.9626], ["O", 0.4819, 0.5011, 0.9628], ["O", 0.8332, 0.3584, 0.9767], ["O", 0.3631, 0.7225, 0.5845], ["O", 0.142, 0.1947, 0.8026], ["Sr", 0.6879, 0.4567, 0.7051], ["O", 0.8543, 0.5878, 0.7383], ["Ti", 0.2832, 0.838, 0.8202], ["O", 0.7606, 0.0176, 0.8734]]}, "definitions": "The barrier for holes is the channel's valence edge less the insulator's, and that for electrons is the insulator's conduction edge less the channel's. By our own rule, the glass's valence edge passes over one filled level for every 20 anions, which in oxides usually puts it 0.2 to 0.7 eV under the highest, and with nitrogen can put it further. Its conduction edge passes over up to as many empty levels that are spread over fewer than ten atoms.", "run_times": ["r²SCAN and HSE06 on the channel's crystal (4 atoms): 11 s on 16 vCPUs (Intel Xeon).", "melt, quench and vibrations of the glass with PET-MAD, 6 runs (99 atoms): 885 to 2,100 s each on 4 vCPUs (AMD EPYC, Intel Xeon).", "r²SCAN relaxation of the glass in the DFT code, 6 runs (99 atoms): 234 to 1,157 s each on 16 vCPUs (AMD EPYC, Intel Xeon).", "levels of the glass in the DFT code, once with HSE06 and twice with dielectric-dependent PBE0, 6 runs (99 atoms): 271 to 431 s each on 16 vCPUs (AMD EPYC).", "melt and quench of the insulator on the channel with PET-MAD, 10 runs (287 atoms): 974 to 1,603 s each on 16 vCPUs (AMD EPYC, Intel Xeon).", "r²SCAN relaxation of the stack in the DFT code, 10 runs (377 atoms): 623 to 3,344 s each on 16 vCPUs (AMD EPYC, Intel Xeon)."]}